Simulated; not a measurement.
{"formula": "CaLa4Fe", "space_group": "P2_1/m", "property": "relaxed structure and formation energy", "method": {"name": "r²SCAN", "program": "dft", "known_error": "On magnetic metals in our tests, it missed measured formation enthalpies by 0.08 eV per atom and volumes by 2% on average. Its competing phases and elements may have used any of our builds. Put on one zero, their energies agreed within 0.13 meV per atom in nine of ten, but about one magnetic run in fifty ended in another state."}, "notes": ["A learned potential took the relaxation's first steps, and DFT finished it. No distortion of lower symmetry was looked for, except any that an order of spins or orbitals brings, so the crystal may be unstable against one.", "The hull is built from a list of measured and predicted phases of these elements, in the same method. Most of those were relaxed by a learned potential and then loosely by DFT, which in a few left the potential's cell as it was.", "In our tests the cohesive energies of 22 transition metals missed by 0.4 eV per atom on average, and a compound carries its elements' errors in proportion.", "The states at the Fermi level are averaged over about 0.1 eV.", "A label such as La1 counts that element's sites, in the structure's order.", "Our list of phases has no other structure of this formula, so none was compared.", "r²SCAN puts the magnetic metals Cr, Fe and Co too low in energy beside many of their compounds, so one that has been made can seem unstable, most of all where that element is among its competing phases. In our tests, the formation energies of CoSb, Co₂P, Zr₂Co, HfCo₂, FeGe, FeSi and Cr₃Si lay about 0.1 to 0.2 eV per atom above measured ones, but those of Pt's alloys with Cr or Fe (CrPt₃, FePt, FePt₃ and Fe₃Pt) lay about as far below.", "r²SCAN can give a metal moments that are too large, or that the real one lacks, and can choose the wrong order."], "caution": "Some of these results are doubtful; see the notes after them.", "values": {"formation_energy_eV_per_atom": 0.164, "energy_above_hull_meV_per_atom": 164, "cohesive_energy_eV_per_atom": 3.58, "band_gap_eV": 0.0, "states_at_fermi_level_per_eV_per_atom": 0.95, "unenhanced_sommerfeld_coefficient_mJ_per_K2_per_mol_of_atoms": 2.25, "density_g_per_cm3": 5.1, "volume_Å3_per_atom": 35.36, "magnetic_order": "antiferromagnetic", "kind_of_order_is_decided_in_this_method": true, "net_moment_μB_per_formula_unit": 0.0, "dimensions_of_bonding": 3, "is_polar": false, "nearest_neighbours_Å": {"La–Fe": 2.74, "Ca–La": 3.76}, "neighbours": {"Ca": "11 La at 3.76 to 4.18 Å", "La1": "4 Fe (1 at 3.01, 1 at 3.34 and 2 at 3.89 Å), 7 La at 3.57 to 3.86 Å and 1 Ca at 3.76 Å", "La2": "1 Fe at 2.74 Å, 5 La (2 at 3.47, 1 at 3.77 and 2 at 3.97 Å) and 4 Ca (1 at 3.89, 2 at 3.90 and 1 at 3.97 Å)", "La3": "2 Fe at 2.92 and 3.00 Å (88° apart), 7 La at 3.36 to 3.97 Å and 3 Ca (1 at 3.86, 1 at 4.11 and 1 at 4.18 Å)", "Fe": "9 La (7 at 2.74 to 3.34 and 2 at 3.89 Å)"}, "lowest_mixture_of_other_formulas": [{"formula": "La", "share_of_atoms": 0.667}, {"formula": "Ca", "share_of_atoms": 0.167}, {"formula": "Fe", "share_of_atoms": 0.167}], "energy_above_that_mixture_meV_per_atom": 164}, "structure": {"cell": {"a": 6.097, "b": 7.259, "c": 9.691, "beta": 98.37}, "sites": [["Ca", "2e", 0.2213, 0.25, 0.4443], ["La", "2e", 0.1347, 0.25, 0.0522], ["La", "2e", 0.7721, 0.25, 0.7027], ["La", "4f", 0.3416, 0.5185, 0.7904], ["Fe", "2e", 0.6419, 0.25, 0.9615]], "relaxed_in": "r²SCAN", "before_relaxation": {"source": "a calculated one from the Alexandria database", "space_group": "P2_1/m", "cell": {"a": 6.256, "b": 7.204, "c": 9.373, "beta": 101.22}, "sites": [["Ca", "2e", 0.203, 0.25, 0.4497], ["La", "2e", 0.1219, 0.25, 0.0612], ["La", "2e", 0.7817, 0.25, 0.7101], ["La", "4f", 0.3572, 0.5157, 0.8098], ["Fe", "2e", 0.6685, 0.25, 0.945]]}}, "notes_on_the_results": {"notes": ["The formation energy is relative to fcc Ca, double hcp La and ferromagnetic bcc Fe.", "Against the structure on which the magnetic orders were first compared, the lowest one's relaxation strains the crystal by up to 2.5% and shifts atoms by up to 0.18 Å."]}, "run_times": {"relaxation_and_ground_state": ["The learned potential PET-OMat, first guess at the structure, which DFT may not use (12 atoms): 13 s on 4 vCPUs (AMD EPYC).", "r²SCAN single point (12 atoms, 24 k-points, spin-polarised): 78 s on 4 vCPUs (AMD EPYC).", "r²SCAN single point, 33 runs: from 11 s (12 atoms, 120 k-points, light settings) to 5.0 min (48 atoms, 32 k-points, spin-polarised, light settings) on 16 vCPUs, summing to 32 min.", "r²SCAN relaxation, 17 runs (spin-polarised): from 64 s (12 atoms, 90 k-points, 4 steps) to 11 min (24 atoms, 48 k-points, 10 steps) on 16 vCPUs, summing to 63 min.", "r²SCAN single point with band energies (24 atoms, 120 k-points, bands at 100 k-points, spin-polarised): 3.9 min on 16 vCPUs (AMD EPYC).", "Together these used 26 vCPU-hours."]}}